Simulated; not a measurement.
{"formula": "Y3Mg3Pd2Ga", "space_group": "P-62m", "property": "plasma frequency and Fermi velocity", "method": {"name": "r²SCAN", "program": "Our DFT code and BoltzTraP2 26.3.1", "known_error": "In our tests on 28 metals, its plasma frequencies missed the measured ones by 13% in the median and were mostly too high, most of all in the magnets Fe and FeSn, at 1.7 and 2.6 times the measured."}, "notes": ["BoltzTraP2 interpolated the bands from 108 irreducible k-points. The sums over the Fermi surface are at 300 K, without spin–orbit coupling. The plasma frequency is Drude's, unscreened. All electrons are taken to have one mean free path λ, which isn't calculated. Correlations that make electrons heavier are left out."], "values": {"plasma_frequency_eV": 3.8, "rms_fermi_velocity_1e5_m_per_s": 4.05, "resistivity_times_mean_free_path_1e-16_ohm_m2": 15.3, "lowest_plasma_frequency_eV": 2.58, "highest_plasma_frequency_eV": 5.48, "resistivity_times_mean_free_path_along_best_axis_1e-16_ohm_m2": 7.69, "resistivity_times_mean_free_path_along_worst_axis_1e-16_ohm_m2": 30.2}, "structure": {"cell": {"a": 7.45, "c": 4.12}, "sites": [["Y", "3f", 0.4159, 0, 0], ["Mg", "3g", 0.7535, 0, 0.5], ["Pd", "2d", "1/3", "2/3", 0.5], ["Ga", "1a", 0, 0, 0]], "relaxed_in": "r²SCAN", "starting_structure": "a calculated one from the Open Quantum Materials Database"}, "ground_state": {"method": "r²SCAN", "program": "our DFT code", "energy_above_hull_meV_per_atom": 60, "magnetic_order": "none"}, "repeats": [{"of": "a sum over the Fermi surface", "report": ["Fermi surface at 300 K, on the structure that our DFT code relaxed, by BoltzTraP2 on VASP's bands in r²SCAN without spin–orbit coupling.", "The plasma frequency is 2.58 eV in the ab plane and 5.47 along c, with a root mean square of 3.80. The root-mean-square velocity is 4.05 × 10⁵ m/s. On its own k-mesh and at 300 K, this sum has 0.74 states per eV and atom at the Fermi level.", "With one mean free path for all electrons, the resistivity times that path is 30.3 × 10⁻¹⁶ Ω m² in the ab plane and 7.73 along c, with a harmonic mean of 15.4.", "Each run chooses its own uniform k-mesh, which here has 1,296 points, so part of any difference from another run may be the mesh's."], "run_times": {"this_calculation": ["BoltzTraP2, band interpolation and Boltzmann transport, 2 runs (9 atoms, 6 bands): 3 s (48 irreducible k-points) and 5 s (108 irreducible k-points) on 4 vCPUs (AMD EPYC)."]}}], "notes_on_the_results": {"notes": ["The plasma frequency is 2.58 eV in the ab plane and 5.48 along c, with a root mean square of 3.80. On their own k-mesh, these sums have 0.74 states per eV and atom at the Fermi level.", "The resistivity times λ is 30.2 × 10⁻¹⁶ Ω m² in the ab plane and 7.69 along c, with a harmonic mean of 15.3."]}, "run_times": {"this_property": ["Our DFT code, r²SCAN single point with band energies (9 atoms, 270 k-points, bands at 48 k-points): 28 s on 4 vCPUs (AMD EPYC).", "Our DFT code, r²SCAN single point with band energies, 2 runs (9 atoms, 270 k-points): 12 s (bands at 108 k-points) and 20 s (bands at 320 k-points) on 16 vCPUs (AMD EPYC).", "BoltzTraP2, band interpolation and Boltzmann transport, 2 runs (9 atoms, 6 bands): 5 s (108 irreducible k-points) and 6 s (48 irreducible k-points) on 4 vCPUs (AMD EPYC).", "Together these used 11 vCPU-minutes."]}}